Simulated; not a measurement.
{"formula": "InGeO3", "space_group": "C2/c", "property": "electric field gradients and quadrupole couplings", "method": {"name": "r²SCAN", "program": "dft", "known_error": "In our tests on 74 crystals, 83 quadrupole couplings of various elements lay typically 10% from the measured ones, and within 25% four times in five, though small ones can be far off."}, "notes": ["The gradients are for atoms at rest. Vzz is the tensor's principal value of largest size. A coupling is the size of eQVzz/h, for the isotope's tabulated quadrupole moment Q (Stone, IAEA, INDC(NDS)-0833, 2021). A site's number counts its element's sites in the structure's order.", "Spin–orbit coupling is left out, which can move the gradients at and beside In. In our tests it moved some heavy elements' by next to nothing, and Bi's in Bi₂Se₃ by over half.", "The remaining notes are on the crystal's structure and ground state.", "The gap of an oxide of Zn, Cd, In or tetravalent Sn in r²SCAN is often half the real one."], "caution": "Some of these results are doubtful; see the notes after them.", "values": {"sites": {"In1": {"Vzz_1e21_V_per_m2": -5.26, "asymmetry": 0.85, "Vzz_axis": "at 53° to its shortest bond (to O)", "isotope": "115In", "quadrupole_coupling_size_MHz": 98.1, "highest_NQR_line_MHz": 15.4}, "In2": {"Vzz_1e21_V_per_m2": 3.47, "asymmetry": 0.28, "Vzz_axis": "at 80° to its shortest bond (to O)", "isotope": "115In", "quadrupole_coupling_size_MHz": 64.8, "highest_NQR_line_MHz": 10.7}, "Ge": {"Vzz_1e21_V_per_m2": -9.55, "asymmetry": 0.32, "isotope": "73Ge", "quadrupole_coupling_size_MHz": 45.3, "highest_NQR_line_MHz": 7.48}, "O1": {"Vzz_1e21_V_per_m2": 9.18, "asymmetry": 0.77, "isotope": "17O", "quadrupole_coupling_size_MHz": 5.68, "highest_NQR_line_MHz": 1.56}, "O2": {"Vzz_1e21_V_per_m2": 11.6, "asymmetry": 0.41, "isotope": "17O", "quadrupole_coupling_size_MHz": 7.18, "highest_NQR_line_MHz": 2.09}, "O3": {"Vzz_1e21_V_per_m2": 12.0, "asymmetry": 0.21, "isotope": "17O", "quadrupole_coupling_size_MHz": 7.45, "highest_NQR_line_MHz": 2.22}}}, "structure": {"cell": {"a": 10.461, "b": 9.669, "c": 5.635, "beta": 104.34}, "sites": [["In", "4e", 0, 0.1067, 0.25], ["In", "4e", 0, 0.6884, 0.25], ["Ge", "8f", 0.2173, 0.4111, 0.3027], ["O", "8f", 0.1118, 0.0614, 0.6218], ["O", "8f", 0.1491, 0.491, 0.5289], ["O", "8f", 0.1563, 0.2464, 0.2383]], "relaxed_in": "r²SCAN", "starting_structure": "a calculated one from the Open Quantum Materials Database"}, "ground_state": {"method": "r²SCAN", "program": "dft", "energy_above_hull_meV_per_atom": 134, "magnetic_order": "none"}, "notes_on_the_results": {"notes": ["By Löwdin's projections, In1's p orbital along the axis of Vzz holds 0.40 electrons, and the two across it 0.39 each on average; In2's p orbital along the axis of Vzz holds 0.20 electrons, and the two across it 0.25 each on average. These counts move charge from anions to cations, so they compare only between sites with like neighbours, and to about 0.03 electron. In our tests an imbalance of under 0.2 electron followed the gradient poorly.", "Where the asymmetry is near 1, Vzz's sign and axis say little."]}, "run_times": {"this_property": ["r²SCAN single point with electric field gradients (20 atoms, 144 k-points): 8 s on 16 vCPUs (AMD EPYC).", "r²SCAN single point (20 atoms, 144 k-points): 13 s on 16 vCPUs (AMD EPYC).", "Together these used 5.6 vCPU-minutes."]}}